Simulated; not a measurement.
{"formula": "PtCu4", "space_group": "I4/m", "property": "electric field gradients and quadrupole couplings", "method": {"name": "r²SCAN", "program": "dft", "known_error": "These runs use's own PAW data, which differ from the ground state's."}, "notes": ["The gradients are for atoms at rest. Vzz is the tensor's principal value of largest size. A coupling is the size of eQVzz/h, for the isotope's tabulated quadrupole moment Q (Stone, IAEA, INDC(NDS)-0833, 2021).", "Spin–orbit coupling is left out, which can move the gradients at and beside Pt. In our tests it moved some heavy elements' by next to nothing, and Bi's in Bi₂Se₃ by over half.", "We haven't compared a gradient at Pt with measurement, so the known error doesn't cover it."], "caution": "Some of these results are doubtful; see the notes after them.", "values": {"sites": {"Pt": {"Vzz_1e21_V_per_m2": 0.94, "asymmetry": 0.0, "Vzz_axis": "along c"}, "Cu": {"Vzz_1e21_V_per_m2": 1.69, "asymmetry": 0.59, "isotope": "63Cu", "quadrupole_coupling_size_MHz": 8.99, "highest_NQR_line_MHz": 4.75}}}, "structure": {"cell": {"a": 5.759, "c": 3.716}, "sites": [["Pt", "2a", 0, 0, 0], ["Cu", "8h", 0.1967, 0.4042, 0]], "relaxed_in": "r²SCAN", "starting_structure": "a calculated one from the Alexandria database"}, "ground_state": {"method": "r²SCAN", "program": "dft", "energy_above_hull_meV_per_atom": 20, "magnetic_order": "none"}, "notes_on_the_results": {"notes": ["At Pt, a coarser mesh of k-points changes the gradient by 20%.", "By Löwdin's projections in the DFT code, Pt's d orbitals hold 9.30 electrons, and dxy + dx²−y² − (dxz + dyz)/2 − dz² is −0.01, with z along the axis of Vzz. These counts move charge from anions to cations, so they compare only between sites with like neighbours, and to about 0.03 electron. A positive imbalance makes Vzz more positive, but uneven p orbitals, which aren't counted, often outweigh it.", "The gradient at Pt is what is left of large parts that cancel.", "At Cu, a coarser mesh of k-points may change the gradient by up to a quarter, or by 0.04 × 10²¹ V/m² where it is small."]}, "run_times": {"this_property": ["r²SCAN single point with electric field gradients (5 atoms, 6,000 k-points): 1.8 min on 4 vCPUs (Intel Xeon).", "r²SCAN single point with electric field gradients on a coarser k-mesh as a check (5 atoms, 3,072 k-points): 41 s on 4 vCPUs (Intel Xeon).", "r²SCAN single point (5 atoms, 1,296 k-points): 20 s on 4 vCPUs (AMD EPYC).", "Together these used 11 vCPU-minutes."]}}